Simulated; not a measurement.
{"formula": "Rb2Hg(CN)4", "space_group": "Fd-3m", "property": "band gap under pressure", "method": {"name": "r²SCAN+rVV10, from cells of slightly less and more volume with the shape and atoms relaxed, at 0 K", "program": "dft", "known_error": "In our tests of r²SCAN on nine mostly stiff crystals without moments, the gap's dE/d ln V was on average 1.0 eV from the measured one and its dE/dP 7 meV per GPa, though a soft crystal's error per GPa can be many times that."}, "notes": ["The slopes leave out spin–orbit coupling, which can change them.", "The remaining notes are on the crystal's structure and ground state.", "The gap in r²SCAN+rVV10 is typically 20 to 30% too narrow, by our tests."], "caution": "Some of these results are doubtful; see the notes after them.", "structure": {"origin_choice": 2, "cell": {"a": 13.108}, "sites": [["Rb", "16c", 0, 0, 0], ["Hg", "8b", 0.375, 0.375, 0.375], ["C", "32e", 0.2785, 0.2785, 0.2785], ["N", "32e", 0.2274, 0.2274, 0.2274]], "relaxed_in": "r²SCAN+rVV10", "starting_structure": "a calculated one from the Materials Cloud three-dimensional crystals database, as copied in the data set Massive Atomic Diversity"}, "values": {"gap_slope_with_pressure_meV_per_GPa": -46.1, "gap_slope_with_log_volume_eV": 0.8, "least_direct_gap_slope_with_log_volume_eV": 0.9, "hydrostatic_bulk_modulus_GPa": 17.4}, "ground_state": {"method": "r²SCAN+rVV10", "program": "dft", "energy_above_hull_meV_per_atom": 289, "band_gap_eV": 6.34, "band_gap_with_spin_orbit_eV": 6.31, "magnetic_order": "none"}, "notes_on_the_results": {"notes": ["With 2% less and more volume (steps of 0.02 in ln V), and the shape and atoms relaxed, the pressure changes by +0.37 and −0.33 GPa, which is a bulk modulus of 17.4 GPa.", "The r²SCAN+rVV10 gap changes by −16 meV when squeezed and by +16 meV when stretched, so dE/d ln V is 0.80 eV and dE/dP is −46.1 meV per GPa.", "The least direct gap changes by −19 meV when squeezed and by +17 meV when stretched, so its dE/d ln V is 0.90 eV and its dE/dP is −51.9 meV per GPa.", "A slope of under 1 eV in the volume is within the method's error, so even its sign is unsure.", "The remaining notes are on the crystal's structure and ground state.", "Another structure of this formula, one from the Materials Project in space group R-3c, lies 5 meV per atom below the crystal."]}, "run_times": {"this_property": ["r²SCAN+rVV10 relaxation in a fixed cell, 3 runs (22 atoms, 4×4×4 k-mesh): from 10 s (3 steps) to 13 s (4 steps) on 16 vCPUs (AMD EPYC), summing to 36 s.", "r²SCAN+rVV10 single point with band energies, 3 runs (22 atoms, 16 k-points, bands at 8 k-points): 11 to 12 s each on 4 vCPUs (AMD EPYC), summing to 34 s.", "Together these used 12 vCPU-minutes."]}}